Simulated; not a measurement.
{"fragment": "SiH2OC(CH3)(CHC(CH3)(O))", "formula": "SiC5H9O2", "face": "MnP-type RhSi(011)", "about": "Part of a network of reactions for the thermal atomic layer deposition of RhSi on itself. The slab was cut from the crystal at rev-vdW-DF2's lattice (a = 5.570, b = 3.107, c = 6.393 Å), and is 7.0 Å thick, with its lowest 50% of atoms held and Si outermost. In rev-vdW-DF2 it had the lowest surface energy of 38 endings of 9 low-index faces that aren't polar, each in its smallest cell, at chemical potentials midway between those of the film's equilibria with its two neighbouring solids. In rev-vdW-DF2's tests of this slab with Cl, CO and an adatom, a finer k-mesh than the energies' moved an energy of adsorption by up to 0.02 eV (1.2%), and more held layers by 0.05 eV (3.8%), where the percentages are of those energies' mean size. The film is taken to be this form of the crystal, though it may grow in another, or be amorphous.", "method": "Plane-wave PAW DFT. rev-vdW-DF2 made the structures and vibrations, from starts that learned potentials proposed, and r²SCAN+rVV10, optB88-vdW and RPBE are single points on those structures. optB88-vdW is close kin to rev-vdW-DF2, so their agreement shows little, and RPBE has no dispersion, so it binds large fragments too weakly. A star marks what is adsorbed. Each fragment is alone in its cell on a clean face, where a film that grows is crowded and rough. Energies are electronic, with no zero-point energy unless they say so. The slab is Rh48Si48, with its lowest 48 atoms held, in a cell of 1.58 nm² by 25 Å, with a dipole correction. Its k-mesh is 2×2 shifted for structures and 2×2 shifted for energies, which are extrapolated from a Gaussian smearing of 0.2 eV. Each energy had a search for lower electronic states. rev-vdW-DF2's also tested for a magnet, and the other methods have spin only where it found one. Free molecules and solids were relaxed in rev-vdW-DF2 too, in cells and meshes of their own, and each method has one cutoff for them and the slab. Atoms count as bonded within 1.22 times the sum of their covalent radii plus 0.1 Å, and hollows of different stacking aren't told apart. Wavenumbers are with the slab held still, so by the reduced mass the stretch of a bond to one of its atoms is too low, by up to about half where that atom is much the lighter.", "search": "The learned potential PET-MAD relaxed 112 starts, which were made by docking it at random sites. It then tried 96 changes to the lowest. Another learned potential relaxed 144 more starts. DFT relaxed 5 of the proposed structures.", "known_errors": ["Against 9 binding energies of H, O and small molecules on Ru, Rh and Ir, derived from measurements, the mean absolute error was 0.33 eV (29% of the mean size) in rev-vdW-DF2, 0.49 (43%) in r²SCAN+rVV10, 0.33 (29%) in optB88-vdW and 0.29 (25%) in RPBE. In rev-vdW-DF2, all of them were too strong. RPBE's error is mostly that of NH₃ and two alkanes, which it binds too weakly or not at all. In rev-vdW-DF2, 7 differences between them of over 0.2 eV (0.61 on average) were 25% off, and 100% had the right sign. So rev-vdW-DF2 missed our pass mark (0.2 eV and 25%, with differences under 50% off and 85% right in sign). Trends between faces are barely tested. No measured case had a halogen, a precursor or a large ligand, or was on Mo or a compound.", "A random 75 early fragments were searched again, about three times as hard and from another seed. In rev-vdW-DF2 that found a state over 0.1 eV lower (3% of a mean formation energy) in 6 of them, by at most 0.8 eV. The larger ones among them had had about 50 to 65 starts on PET-MAD, where later ones have 112."], "first_starts_that_became_something_else_on_PET-MAD": {"SiHOC(CH3)(CHC(CH3)(O))* + H*": 7, "cyclo[C(CH3)CHC(CH3)OSiHO]* + H*": 5, "SiOC(CH3)(CHC(CH3)(O))* + 2 H*": 3, "acac* + SiH2*": 3, "others": 3}, "formation_energy_eV": {"reaction": "5 CH4(g) + 2 H2O(g) + SiH4(g) → SiH2OC(CH3)(CHC(CH3)(O))* + 9.5 H2(g)", "rev-vdW-DF2": 1.95, "r²SCAN+rVV10": 2.29, "optB88-vdW": 1.84, "RPBE": 4.68, "range": "2.84 eV, 106% of their mean size (0.45 eV without RPBE)", "signs": "agree"}, "in_rev-vdW-DF2": {"bonded": "O to 1 Si; C to 1 Si; Si to 2 Rh; H to 1 Rh", "bonds_to_the_slab_Å": {"O6–Si(s)": [1.7], "C9–Si(s)": [1.96], "Si15–Rh(s)": [2.35, 2.54], "H17–Rh(s)": [1.78]}, "own_bonds_Å": {"C1–C5": 1.5, "C5–O6": 1.38, "C5–C7": 1.36, "C7–C9": 1.51, "C9–C10": 1.52, "C9–O14": 1.44, "O14–Si15": 1.66, "Si15–H16": 1.49, "Si15–H17": 1.68}, "bader_charge_e": -1.02, "bader_charges_e": {"C1": 0.03, "C5": 0.49, "O6": -1.34, "C7": -0.06, "C9": -0.07, "C10": 0.03, "O14": -1.32, "Si15": 2.24}, "work_function_eV": {"clean": 4.84, "with_it": 4.76}, "d_band_centre_of_the_bonded_atoms_when_clean_eV": -2.06, "largest_move_of_a_slab_atom_Å": 0.22, "poses_and_their_eV_above_it_on_the_structures_mesh": [["O to 1 Si; C to 1 Si; Si to 2 Rh; H to 1 Rh", 0.0], ["O to 1 Si; C to 1 Si; Si to 2 Rh; H to 1 Rh", 0.16], ["O to 1 Si; C to 1 Si; Si to 2 Rh and 1 Si; H to 1 Rh", 0.21], ["O to 1 Si; C to 1 Si; Si to 1 Rh and 1 Si; H to 1 Si", 0.41]], "structure_Å": "C1 0.00 0.00 2.71; H2 0.13 -1.06 2.95; H3 0.74 0.30 1.95; H4 0.21 0.60 3.62; C5 -1.38 0.31 2.24; O6 -1.53 1.63 1.87; C7 -2.41 -0.59 2.30; H8 -2.11 -1.60 2.61; C9 -3.90 -0.42 2.13; C10 -4.67 -1.40 3.00; H11 -5.75 -1.29 2.82; H12 -4.46 -1.21 4.06; H13 -4.38 -2.44 2.76; O14 -4.31 0.91 2.48; Si15 -4.63 2.11 1.37; H16 -4.25 3.36 2.07; H17 -6.31 2.14 1.40; Si(s) -1.61 1.90 0.19; Si(s) -4.10 -0.73 0.21; Rh(s) -3.86 1.56 -0.78; Rh(s) -6.46 2.58 -0.32"}, "run_times": ["a search for a fragment's poses with the learned potential PET-MAD (113 atoms): 1,365 s on 16 vCPUs (Intel Xeon).", "relaxations with a learned potential, and not DFT (113 atoms): 33 s on one shared H100.", "rev-vdW-DF2 relaxation of a slab, 6 runs (96 to 113 atoms): 34 to 453 s each on 16 vCPUs (AMD EPYC, Intel Xeon).", "rev-vdW-DF2 single point on a slab, with a search for lower electronic states, 3 runs (96 to 113 atoms): 30 to 889 s each on 16 vCPUs (AMD EPYC, Intel Xeon).", "r²SCAN+rVV10 single point on a slab, with a search for lower electronic states, 2 runs (96 to 113 atoms): 134 to 138 s each on 16 vCPUs (AMD EPYC).", "optB88-vdW single point on a slab, with a search for lower electronic states, 2 runs (96 to 113 atoms): 26 to 61 s each on 16 vCPUs (AMD EPYC, Intel Xeon).", "RPBE single point on a slab, with a search for lower electronic states, 2 runs (96 to 113 atoms): 19 to 30 s each on 16 vCPUs (AMD EPYC).", "rev-vdW-DF2 force constants of an adsorbate by finite differences in the DFT code, 3 runs (113 atoms): 510 to 1,056 s each on 16 vCPUs (AMD EPYC, Intel Xeon)."]}